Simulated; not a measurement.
{"subject": "Segregation of Cu in place of Al to the coincidence interface of Al3Sc(111) with N-terminated TiN(111)", "series": ["Guests in place of Al at the coincidence interface of Al3Sc(111) with N-terminated TiN(111), in which the guest changes", "Cu in place of Al at the interfaces of Al3Sc (L12), in which the other material or the faces that meet changes"], "method": "Plane-wave PAW r²SCAN, at a cutoff of 510 eV, with no spin–orbit coupling, zero-point energy or entropy. The periodic cell has 156 sites and one guest for every 0.87 nm² of the interface, 10.0 Å from its images. Its size is fixed, and its second interface, whose atoms are held, is 13.0 Å away across the Al3Sc. The learned potential PET-MAD proposed forms at the interface from 24 starts. r²SCAN relaxed 2 of those forms, mostly the likeliest to be lowest. The perfect crystal, in a cell of 108 sites, was searched likewise. Throughout, the perfect crystal included, the guest replaces one Al atom. It may prefer another sort of site, which isn't compared here. A guest beside a vacancy wasn't tried, and a large one may lie lower there. Nor was it tried on the sites of the TiN or inside that, where it may lie lower. Relaxations ran to 0.015 eV/Å, looser than the program's default, on 4 k-points with a Gaussian smearing of 0.25 eV. Each energy is a single point on 27 k-points, at a smearing of 0.15 eV, with a search for lower electronic states, extrapolated to no smearing. In those the program solves a few k-points and interpolates to the rest, which isn't its default, and the search's trials take a coarser mesh. The other cells' meshes are about as dense. The other methods are such single points on r²SCAN's lowest structures, scaled to their own volume of Al3Sc: PBEsol (480 eV, lengths × 0.9961) and RPBE (480 eV, lengths × 1.0128). Neighbours are an element's atoms up to 1.25 times as far as its nearest. A segregation energy is a form's energy less that of the guest's lowest form in the perfect crystal, so a negative one means that the interface binds it. Whether the guest would dissolve or precipitate isn't tested.", "known_errors": "In our tests on 6 cases at interfaces, twice the area moved the lowest segregation energy by 0.04 eV on average (8% of the mean size, and at most 0.11 eV), and the change in the work of separation by 0.07 eV on average (8% of the mean size, and at most 0.18 eV). Harder searches on other potentials found a form over 0.05 eV lower, in the bulk or at the interface, in none of 20 random cases, and on the faces in 4 of 20. None of those tests had a compound wire or SiO2. ", "lab_check": "Too few measurements could be compared to pass or fail our segregation energies at interfaces. Against the only one, a loosely measured enthalpy at Al's interface with Al₂O₃, r²SCAN bound the guest too weakly, by 57% of the measured size.", "clean_interface": {"method": "r²SCAN", "surface_cells_of_wire_and_partner": [1, 4], "angle_between_their_shortest_lattice_vectors_deg": 0.0, "wire_strain_percent": 0, "partner_principal_strains_percent": [-3.4, -3.4], "wire_thickness_A": 13.0, "partner_thickness_A": 8.8, "wire_atoms_in_a_full_layer": 12, "wire_atoms_added_at_the_interface": 0, "wires_outer_layers": [{"atoms": 12, "spacing_from_the_partners_first_layer_A": 1.15}], "pairs_across_the_interface": {"Al-N": {"shortest_A": 1.98, "within_2.3_A": {"pairs_per_nm2": 31.1, "mean_A": 1.98}}, "Al-Ti": {"shortest_A": 2.95, "within_3.37_A": {"pairs_per_nm2": 31.1, "mean_A": 2.96}}, "Sc-N": {"shortest_A": 2.16, "within_2.89_A": {"pairs_per_nm2": 10.4, "mean_A": 2.16}}, "Sc-Ti": {"shortest_A": 3.1, "within_3.96_A": {"pairs_per_nm2": 10.4, "mean_A": 3.1}}}, "work_of_separation_J_m2": 4.72, "work_of_parting_one_layer_within_the_wire_J_m2": 2.67, "found_by": "learned potentials' searches over translations and the number of the wire's formula units, with the lowest forms relaxed in r²SCAN. The orientation and termination were chosen, and the interface was kept sharp."}, "in_the_perfect_crystal": [{"form": "in place of Al", "r²SCAN": {"site_without_the_guest": {"neighbours": "4 Sc at a mean 2.89 Å and 8 Al at a mean 2.89 Å", "Voronoi_volume_A3": 17.1}, "guest_to_neighbours_A": {"Al": [2.82, 2.82, 2.82, 2.82, 2.82, 2.82, 2.82, 2.82], "Sc": [2.92, 2.92, 2.92, 2.92]}, "guest_Voronoi_volume_A3": 16.4, "largest_move_of_the_host_A": 0.07, "guest_Bader_charge_e": -0.93}}], "at_the_interface": [{"form": "in place of Al, 3.0 Å from the plane (the roomiest site)", "such_places_per_nm2": 10.37, "r²SCAN": {"site_without_the_guest": {"neighbours": "4 Sc at a mean 2.87 Å, 8 Al at a mean 2.92 Å and 3 N at a mean 3.93 Å", "Voronoi_volume_A3": 17.3}, "guest_to_neighbours_A": {"Sc": [2.79, 2.91, 2.91, 2.94], "Al": [2.8, 2.8, 2.84, 2.85, 2.85, 2.85, 2.95, 2.95], "N": [3.81, 3.93, 3.93]}, "guest_Voronoi_volume_A3": 16.7, "largest_move_of_the_host_A": 0.1, "guest_Bader_charge_e": -1.04, "segregation_energy_eV": 0.08}}, {"form": "in place of Al, 0.5 Å from the plane (the tightest site)", "such_places_per_nm2": 10.37, "r²SCAN": {"site_without_the_guest": {"neighbours": "3 N at a mean 1.98 Å", "Voronoi_volume_A3": 12.6}, "guest_off_that_site_A": 0.36, "guest_to_neighbours_A": {"N": [2.19, 2.3, 2.31], "Al": [2.67, 2.67, 2.89, 2.89, 2.91, 2.91], "Sc": [2.78, 2.84, 2.84]}, "guest_Voronoi_volume_A3": 13.5, "largest_move_of_the_host_A": 0.1, "guest_Bader_charge_e": -0.36, "segregation_energy_eV": 0.84}}], "lowest_form": {"segregation_energy_eV": {"r²SCAN": 0.08, "PBEsol": 0.08, "RPBE": 0.09}, "agreement": "The methods agree on the sign. In r²SCAN, PBEsol and RPBE the guest prefers the bulk. They span 0.01 eV, or 11% of the largest."}, "cohesion": {"method": "The cell is parted between its two materials by 13 Å of vacuum, with a dipole correction, and relaxed. The change in the work of separation is the guest's energy on the faces less that in its lowest form at the interface (Rice and Wang's measure), so a positive one strengthens it and a negative one embrittles it. This is ideal brittle parting, with no plasticity, and it matters only as far as the guest gathers there. r²SCAN relaxed 2 of the potential's forms on the faces. The two materials stay joined at the cell's second interface.", "lab_check": "This sort missed its lab check, of the sign of a guest's effect on adhesion. With the guest in the lowest form that counted on either face, r²SCAN (in some cases r²SCAN+rVV10) had the right sign in 12 of 13 cases where it lowers a measured adhesion, and in 6 of 11 where it raises one (3 of 11 before we found values on oxides' faces unsound, and stopped counting them). With the guest kept on the wire's face those were 9 of 13 and 9 of 11. Most of the measurements are loose, and a bare face can be far more reactive than a real one.", "doubts": ["Some of these results are doubtful; see the notes after them."], "with_the_guest_on_the_face_of_the_wire": {"form": "in place of Al, 2.5 Å beneath the outermost plane of the face of Al3Sc", "r²SCAN": {"site_without_the_guest": {"neighbours": "8 Al at a mean 2.92 Å and 4 Sc at a mean 2.89 Å", "Voronoi_volume_A3": 17.3}, "guest_to_neighbours_A": {"Al": [2.79, 2.8, 2.83, 2.83, 2.86, 2.86, 2.88, 2.89], "Sc": [2.88, 2.91, 2.91, 2.94]}, "guest_Voronoi_volume_A3": 16.6, "largest_move_of_the_host_A": 0.12, "guest_Bader_charge_e": -0.94, "change_in_work_function_eV": -0.03, "segregation_energy_eV": 0.48}, "change_in_work_of_separation_eV_per_guest": {"r²SCAN": 0.4, "PBEsol": 0.39, "RPBE": 0.39}, "at_this_coverage": {"r²SCAN": {"J_m2": 0.07, "percent_of_the_clean_work": 1.6}}, "agreement": "The methods agree on the sign. In r²SCAN, PBEsol and RPBE it raises the work of this parting, which may not be the easiest. They span 0.01 eV, or 3% of the largest."}, "with_the_guest_on_the_face_of_the_other_material": "No form there counted, so there's no value, though that parting may be the easier one.", "notes_on_the_results": {"doubts": ["The clean Al3Sc parts more easily within itself, so this isn't where the joint would break, and its own atoms may also gain by staying on the other face."]}}, "structure": {"about": "The lowest form at the interface, relaxed in r²SCAN, in Å, from the guest outwards. The interface is normal to z.", "cell": [[8.669, 5.005, 0.0], [-8.669, 5.005, 0.0], [2.89, -1.668, 21.847]], "atoms": "Cu 0.00 0.00 0.00; Sc -1.42 0.82 2.26; Al 1.41 -2.41 -0.01; Al 2.80 -0.01 -0.01; Al 0.00 1.63 -2.33; Al -1.41 -0.82 -2.34; Al -2.85 -0.01 -0.03; Al -1.42 2.47 -0.03; Sc -1.45 -2.52 0.00; Sc 1.46 2.52 0.00; Sc 1.46 -0.85 -2.40; Al -0.03 -1.70 2.41; Al 1.46 0.88 2.41; N 1.45 -0.84 3.42; N -1.43 -0.87 3.56; N 0.04 1.68 3.56; Al 2.88 1.66 -2.38; Al 0.00 -3.33 -2.38; Al -2.83 -1.70 2.43; Al 0.06 3.31 2.43; Al -2.89 1.67 -2.40; Al 2.94 -1.70 2.43; Ti 0.01 0.00 4.86; N -0.02 -3.32 3.56; N 2.87 1.68 3.56; N -2.91 1.68 3.56; Sc 1.45 -4.17 2.24; Sc 4.34 0.83 2.24; Al -4.33 -2.49 -0.02; Al -1.44 -4.12 2.43; Al -0.01 5.00 -0.03; Al 2.85 3.31 2.43; Sc -4.33 2.50 -0.01; Sc -4.32 -0.84 -2.38; Sc -1.44 4.16 -2.38; Al 1.45 4.15 -2.39; Al -2.87 -3.33 -2.39; Al 4.34 -0.84 -2.39; Al 1.45 0.83 -4.74; Al 0.00 -1.68 -4.74; Al -4.33 0.88 2.43; Sc -1.43 0.82 -4.76; N -4.32 -0.84 3.42; N -2.85 -3.32 3.57; Ti -2.87 0.00 4.87; Ti -1.43 2.49 4.87; N 1.46 4.13 3.57; Ti 2.91 0.00 4.86; Ti 1.45 -2.52 4.86; Ti -1.43 -2.50 4.90; Ti 1.45 2.49 4.89; N 2.93 -3.32 3.56; N 4.35 -0.87 3.56; Al -5.75 0.00 -0.03; Al 0.01 3.32 -4.74; Al -2.87 -1.67 -4.74; Al 5.80 -0.03 -0.03; Al 2.90 -1.68 -4.75; N -1.43 0.83 6.08; N 0.02 -1.67 6.10; N 1.46 0.82 6.10; Al 5.75 -1.70 2.42; Al -5.77 1.67 -2.39; Al -4.32 0.83 -4.75; Al -2.88 3.33 -4.75; Al -1.44 -4.18 -4.75; Al 2.90 3.33 -4.75; Sc 4.34 0.83 -4.76; N -2.88 -1.67 6.10; N 0.01 3.33 6.10; N 2.90 -1.67 6.10; Ti 0.02 -5.01 4.86; Ti 4.35 2.49 4.86; Ti 4.35 -2.51 4.89; Al 0.00 0.00 -7.12; N -4.32 0.82 6.10; N 4.35 0.83 6.09; N 1.46 -4.18 6.09; Ti -1.43 -0.84 7.34; Ti 0.01 1.66 7.35; Ti 1.46 -0.84 7.34; Ti -5.77 0.00 4.87; Ti 5.78 0.00 4.87; Al -2.87 0.00 -7.12; Al -1.44 2.48 -7.12; Al 2.91 0.00 -7.12; Al 1.46 -2.52 -7.12; Sc 1.45 2.49 -7.14; Sc -1.44 -2.51 -7.14; N 7.24 -0.84 3.42; Ti -2.88 1.66 7.34; Ti 0.01 -3.34 7.35; Ti 2.90 1.66 7.35; N -5.76 -1.67 6.10; Ti -4.32 -0.84 7.34; Ti 1.46 4.16 7.34; Ti -2.88 -3.34 7.34; Ti 4.35 -0.84 7.34; Ti 2.90 -3.34 7.34; N 5.80 -1.67 6.10; N 0.02 -0.01 8.59; Sc -7.22 0.83 -4.76; Al 4.34 2.49 -7.12; Sc -4.33 2.49 -7.14; N -1.43 2.50 8.59; N -2.88 -0.01 8.59; N 1.46 -2.50 8.59; N 2.90 -0.01 8.59; N 1.46 2.50 8.60; N -1.43 -2.51 8.60; Al 5.78 0.00 -7.12; Al -5.78 0.00 -7.12; N 7.24 0.82 6.10; Sc 1.46 -0.84 -9.40; Al 0.06 1.69 -9.59; Al -1.43 -0.89 -9.59; Ti -1.43 0.83 9.79; N -4.32 -2.50 8.59; N 4.35 -2.51 8.60; Ti 1.46 0.83 9.83; Ti 0.00 -1.68 9.83; Al 2.86 1.69 -9.59; Al -0.03 -3.32 -9.59; Al -2.92 1.69 -9.59; N -5.76 -0.01 8.59; Ti 7.24 -0.84 7.35; N 5.80 -0.01 8.59; Ti 0.02 3.32 9.83; Ti -2.87 -1.68 9.83; Sc -1.43 4.16 -9.40; Sc -4.32 -0.84 -9.40; Ti 2.91 -1.68 9.83; Al 1.46 4.11 -9.59; Al -2.83 -3.32 -9.59; Al 4.35 -0.89 -9.59; N -1.43 0.83 -10.58; Ti 4.35 0.83 9.79; Ti 1.46 -4.18 9.79; Ti -4.32 0.83 9.83; Ti 2.89 3.32 9.83; Ti -1.43 -4.17 9.83; N 1.46 0.86 -10.72; N -0.02 -1.69 -10.72; Al -8.65 0.00 -7.12; N 0.04 3.31 -10.72; N -2.85 -1.69 -10.72; Al -5.72 1.69 -9.59; N 4.35 0.83 -10.58; Ti 5.78 -1.68 9.83; N 2.87 3.31 -10.72; N -1.43 -4.14 -10.72; N -2.91 3.31 -10.72; N -4.32 0.86 -10.72; N 8.67 -0.01 8.59; N -5.74 3.31 -10.72; N -7.21 0.83 -10.58"}, "run_times": ["relaxations with the learned potential PET-MAD, which propose the guest's sites, 3 runs (108 to 156 atoms): 68 to 164 s each on 16 vCPUs (AMD EPYC, Intel Xeon).", "r²SCAN relaxation, 10 runs (108 to 156 atoms): 73 to 425 s each on 8 vCPUs (AMD EPYC, Intel Xeon).", "r²SCAN single point, with a search for lower electronic states, in the DFT code, 2 runs (108 atoms): 355 to 1,145 s each on 8 vCPUs (AMD EPYC, Intel Xeon).", "PBEsol stresses of the perfect crystal, for its lattice, in the DFT code (4 atoms): 5 s on 16 vCPUs (AMD EPYC).", "PBEsol single point, with a search for lower electronic states, in the DFT code, 2 runs (108 atoms): 137 to 152 s each on 8 vCPUs (AMD EPYC, Intel Xeon).", "RPBE stresses of the perfect crystal, for its lattice, in the DFT code (4 atoms): 5 s on 16 vCPUs (AMD EPYC).", "RPBE single point, with a search for lower electronic states, in the DFT code, 2 runs (108 atoms): 129 to 166 s each on 8 vCPUs (AMD EPYC).", "r²SCAN single point, with a search for lower electronic states, in the DFT code, 6 runs (156 atoms): 499 to 1,551 s each on 16 vCPUs (AMD EPYC, Intel Xeon).", "PBEsol single point, with a search for lower electronic states, in the DFT code (156 atoms): 247 s on 16 vCPUs (AMD EPYC).", "PBEsol single point, with a search for lower electronic states, in the DFT code, 2 runs (156 atoms): 19 to 27 s each on one H200.", "RPBE single point, with a search for lower electronic states, in the DFT code (156 atoms): 413 s on 16 vCPUs (Intel Xeon).", "RPBE single point, with a search for lower electronic states, in the DFT code, 2 runs (156 atoms): 25 to 43 s each on one H200.", "PBEsol single point, with a search for lower electronic states, in the DFT code (156 atoms): 33 s on one H100.", "RPBE single point, with a search for lower electronic states, in the DFT code (156 atoms): 27 s on one H100."]}